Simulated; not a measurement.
{"formula": "C7H5Cl6OSb", "space_group": "P2_1/m", "property": "relaxed structure and formation energy", "method": {"name": "r²SCAN+rVV10", "program": "dft", "known_error": "On molecular and organic crystals with hydrogen in our tests, none with a Hubbard U, it put 14 formation energies 0.1 eV per atom below their measured enthalpies, and made volumes 5% too small, on average. Its competing phases and elements may have used any of our builds. Put on one zero, their energies agreed within 0.13 meV per atom in nine of ten, but about one magnetic run in fifty ended in another state."}, "notes": ["The values with spin–orbit coupling rest on a further run, with no atom moved. All the others leave it out.", "The hull is built from a list of measured and predicted phases of these elements, in the same method. Most of those were relaxed by a learned potential and then loosely by DFT, which in a few left the potential's cell as it was.", "The formation energy leaves out zero-point energy, which matters with so much hydrogen.", "The cohesive energy is relative to free atoms, and not to free molecules.", "An organic compound can lie far above the hull and still keep, since its bonds change only over high barriers.", "The groups are judged by their atoms' distances, and leave out bonds to metals.", "A label such as H1 counts that element's sites, in the structure's order.", "Our list of phases has no other structure of this formula, so none was compared.", "In a crystal of molecules, the gap in r²SCAN+rVV10 was typically 35 to 45% narrower than by G₀W₀ in our tests."], "values": {"formation_energy_eV_per_atom": -0.406, "energy_above_hull_meV_per_atom": 183, "cohesive_energy_eV_per_atom": 4.36, "band_gap_eV": 2.14, "gap_is_direct": true, "least_direct_gap_eV": 2.14, "density_g_per_cm3": 2.26, "volume_Å3_per_atom": 16.12, "magnetic_order": "none", "formation_energy_with_spin_orbit_eV_per_atom": -0.404, "band_gap_with_spin_orbit_eV": 2.15, "least_direct_gap_with_spin_orbit_eV": 2.15, "covalent_groups_of_non_metals_per_formula_unit": {"C7H5ClO": 1}, "dimensions_of_bonding": 0, "is_polar": false, "nearest_neighbours_Å": {"H–C": 1.08, "C–O": 1.24, "C–C": 1.38, "C–Cl": 1.72, "Sb–O": 2.23, "Sb–Cl": 2.33}, "neighbours": {"Sb": "1 O at 2.23 Å and 5 Cl (1 at 2.33, 2 at 2.35 and 2 at 2.36 Å)", "H1, H2, H3, H4 and H5": "1 C at 1.08 Å", "C1, C2, C5, C6 and C7": "1 H at 1.08 Å and 2 C at 1.38 to 1.41 Å (C–C–C 119 to 121°)", "C3": "1 O at 1.24 Å, 1 C at 1.45 Å (O–C–C 121°) and 1 Cl at 1.72 Å", "C4": "3 C (1 at 1.40, 1 at 1.41 and 1 at 1.45 Å)", "O": "1 C at 1.24 Å and 1 Sb at 2.23 Å (C–O–Sb 146°)", "Cl1": "1 C at 1.72 Å", "Cl2, Cl3 and Cl4": "1 Sb at 2.33 to 2.36 Å"}, "lowest_mixture_of_other_formulas": [{"formula": "C", "share_of_atoms": 0.35}, {"formula": "(H3O)Cl", "space_group": "R3m", "share_of_atoms": 0.25, "formation_energy_eV_per_atom": -0.969, "structure_is_from": "the Materials Project"}, {"formula": "HCl", "space_group": "Cmc2_1", "share_of_atoms": 0.2, "formation_energy_eV_per_atom": -0.632, "structure_is_from": "the Materials Project"}, {"formula": "SbCl3", "space_group": "Pnma", "share_of_atoms": 0.2, "formation_energy_eV_per_atom": -1.099, "structure_is_from": "the Materials Project"}], "energy_above_that_mixture_meV_per_atom": 183}, "measured": ["Measured at 123 K: a = 8.972 Å, b = 7.179 Å, c = 10.598 Å and β = 103.83° (Journal of Organic Chemistry, 2005; COD 4020239). The relaxed volume is 2.8% smaller. In the measured cell, the relaxed fractional coordinates put every atom but H within 0.15 Å of its measured place, and every H within 0.30 Å. A measured place of H is often rough, above all where it was found with X-rays, which hardly see H and put it too near the atom that it is bonded to.", "Measured: volume 16.57 Å³/atom (123 K, diffraction)."], "structure": {"cell": {"a": 8.838, "b": 7.152, "c": 10.45, "beta": 102.6}, "sites": [["Sb", "2e", 0.1433, 0.25, 0.3201], ["H", "2e", 0.2085, 0.25, 0.9409], ["H", "2e", 0.24, 0.25, 0.7108], ["H", "2e", 0.5037, 0.25, 0.6662], ["H", "2e", 0.7043, 0.25, 0.0783], ["H", "2e", 0.7351, 0.25, 0.8488], ["C", "2e", 0.3226, 0.25, 0.9191], ["C", "2e", 0.3409, 0.25, 0.7913], ["C", "2e", 0.4248, 0.25, 0.1549], ["C", "2e", 0.4536, 0.25, 0.0234], ["C", "2e", 0.4897, 0.25, 0.7666], ["C", "2e", 0.6031, 0.25, -0.0018], ["C", "2e", 0.6202, 0.25, 0.8694], ["O", "2e", 0.2909, 0.25, 0.1722], ["Cl", "2e", 0.5818, 0.25, 0.2855], ["Cl", "2e", 0.9758, 0.25, 0.4638], ["Cl", "4f", 0.0085, 0.0191, 0.1783], ["Cl", "4f", 0.3094, 0.0181, 0.4329]], "relaxed_in": "r²SCAN+rVV10", "before_relaxation": {"source": "a measured one from the Crystallography Open Database", "space_group": "P2_1/m", "cell": {"a": 8.972, "b": 7.179, "c": 10.598, "beta": 103.83}, "sites": [["Sb", "2e", 0.1413, 0.25, 0.3181], ["H", "2e", 0.2284, 0.25, 0.9367], ["H", "2e", 0.2608, 0.25, 0.728], ["H", "2e", 0.5105, 0.25, 0.6888], ["H", "2e", 0.6814, 0.25, 0.0777], ["H", "2e", 0.7222, 0.25, 0.8719], ["C", "2e", 0.327, 0.25, 0.9236], ["C", "2e", 0.3488, 0.25, 0.7988], ["C", "2e", 0.423, 0.25, 0.1595], ["C", "2e", 0.4539, 0.25, 0.0302], ["C", "2e", 0.4964, 0.25, 0.7799], ["C", "2e", 0.6023, 0.25, 0.011], ["C", "2e", 0.6217, 0.25, 0.8838], ["O", "2e", 0.2912, 0.25, 0.1732], ["Cl", "2e", 0.5768, 0.25, 0.2913], ["Cl", "2e", 0.9761, 0.25, 0.454], ["Cl", "4f", 0.0123, 0.0226, 0.1773], ["Cl", "4f", 0.3047, 0.022, 0.4302]]}}, "notes_on_the_results": {"notes": ["DFT reaches this structure both by itself and after a learned potential has taken the relaxation's first steps. No distortion of lower symmetry was looked for, except any that an order of spins or orbitals brings, so the crystal may be unstable against one.", "The strongest bonds, judged by their lengths, form separate SbH₅C₇OCl₆ groups, and the shortest contact between those is H–Cl at 2.81 Å. Between atoms other than H it is Cl–Cl at 3.36 Å.", "The formation energy is relative to rhombohedral Sb, H₂ molecules, graphite, O₂ molecules and Cl₂ molecules.", "No moments survive from a start with parallel spins.", "The band gap is direct, at Γ."]}, "run_times": {"relaxation_and_ground_state": ["The learned potential PET-MAD, first guess at the structure, which DFT may not use (40 atoms): 16 s on 4 vCPUs (AMD EPYC).", "r²SCAN+rVV10 single point, 3 runs (40 atoms): from 9 s (12 k-points) to 24 s (18 k-points, spin-polarised) on 16 vCPUs (Intel Xeon), summing to 49 s.", "r²SCAN+rVV10 relaxation, 4 runs (40 atoms): from 21 s (18 k-points, 2 steps) to 37 s (18 k-points, 10 steps) on 16 vCPUs (Intel Xeon), summing to 1.7 min.", "r²SCAN+rVV10 single point with band energies, 2 runs (40 atoms, 18 k-points): 12 s (bands at 11 k-points) and 27 s (bands at 44 k-points) on 16 vCPUs (Intel Xeon).", "r²SCAN+rVV10+SOC single point with band energies (40 atoms, 12 k-points, bands at 12 k-points): 40 s on 16 vCPUs (Intel Xeon).", "Together these used 63 vCPU-minutes."]}}